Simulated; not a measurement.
{"formula": "C16H11OCl", "space_group": "P1", "property": "Bader charges", "method": {"name": "r²SCAN+rVV10, with Bader's analysis of the density", "program": "our DFT code", "known_error": "In our tests on over 100 crystals, our DFT code's and VASP's mean charges of an element differed by 0.01 e in the median, and by about 0.3 e at most, in perchlorates, where our DFT code's match a calculation with all the electrons."}, "notes": ["Sites are numbered by element in the order of the structure's list, and are given only where an element's atoms differ by 0.05 e or more.", "A Bader charge is not an oxidation state: in a salt it's usually smaller, and in an alloy it also counts how the atoms share the space.", "Our own script averages the atoms' charges, and gives any maximum of the density on a bond between two like atoms of a non-metal or metalloid to those atoms.", "The remaining notes are on the crystal's structure and ground state.", "In a crystal of molecules, the gap in r²SCAN+rVV10 was typically 35 to 45% narrower than by G₀W₀ in our tests."], "structure": {"cell": {"a": 3.795, "b": 6.417, "c": 12.065, "alpha": 92.06, "beta": 95.59, "gamma": 102.69}, "sites": [["C", "1a", 0, 0, 0], ["C", "1a", -0.0029, 0.9438, 0.474], ["C", "1a", 0.1086, 0.8451, 0.5677], ["C", "1a", 0.1151, 0.1641, 0.4646], ["C", "1a", 0.1417, 0.7421, 0.1727], ["C", "1a", 0.212, 0.0872, 0.0998], ["C", "1a", 0.2837, 0.9613, 0.1863], ["C", "1a", 0.3415, 0.9703, 0.6524], ["C", "1a", 0.3501, 0.2895, 0.5487], ["C", "1a", 0.4621, 0.1899, 0.6422], ["C", "1a", 0.4989, 0.9012, 0.7603], ["C", "1a", 0.7114, 0.2838, 0.7411], ["C", "1a", 0.7339, 0.1049, 0.8151], ["C", "1a", 0.858, 0.7776, 0.99], ["C", "1a", 0.9287, 0.6499, 0.0757], ["C", "1a", 0.9417, 0.1442, 0.914], ["H", "1a", 0.0133, 0.6748, 0.5758], ["H", "1a", 0.0173, 0.2362, 0.3913], ["H", "1a", 0.0866, 0.3105, 0.9316], ["H", "1a", 0.3211, 0.2585, 0.1098], ["H", "1a", 0.285, 0.827, 0.8106], ["H", "1a", 0.4479, 0.0313, 0.2626], ["H", "1a", 0.4438, 0.4608, 0.543], ["H", "1a", 0.6508, 0.7779, 0.745], ["H", "1a", 0.6964, 0.7013, 0.9147], ["H", "1a", 0.8216, 0.4786, 0.0671], ["H", "1a", 0.8128, 0.8485, 0.4075], ["O", "1a", 0.872, 0.4716, 0.7596], ["Cl", "1a", 0.2364, 0.5778, 0.2775]], "relaxed_in": "r²SCAN+rVV10", "starting_structure": "a measured one from the Crystallography Open Database"}, "values": {"mean_charges_e": {"C": 0.05, "H": 0.07, "O": -1.21, "Cl": -0.26}, "charges_of_unlike_sites_e": {"C1": 0.01, "C2": -0.04, "C3": -0.02, "C4": -0.03, "C5": 0.03, "C6": -0.03, "C7": 0.02, "C8": -0.04, "C9": -0.03, "C10": -0.04, "C11": -0.01, "C12": 1.01, "C13": -0.05, "C14": -0.02, "C15": 0.01, "C16": -0.04, "H1": 0.07, "H2": 0.04, "H3": 0.06, "H4": 0.05, "H5": 0.07, "H6": 0.08, "H7": 0.06, "H8": 0.09, "H9": 0.1, "H10": 0.06, "H11": 0.06}, "mean_basin_volumes_Å3": {"C": 10.2, "H": 6.4, "O": 18.6, "Cl": 30.3}}, "ground_state": {"method": "r²SCAN+rVV10", "program": "our DFT code", "energy_above_hull_meV_per_atom": 200, "magnetic_order": "none"}, "run_times": {"this_property": ["Our DFT code, r²SCAN+rVV10 single point with Bader charges (29 atoms, 160 k-points): 23 s on 16 vCPUs (AMD EPYC)."]}}